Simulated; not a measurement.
{"material": "amorphous Zn₆₄In₃₆ oxide", "family": "amorphous oxide semiconductors", "design": {"base": "In", "second": "Zn", "second_percent": 64, "third": null, "third_percent": 0, "fourth": null, "fourth_percent": 0}, "nominal_atomic_percent": {"In": 16.51, "O": 54.13, "Zn": 29.36}, "method": "The learned potential PET-MAD-S 1.6 cooled 6 melts of about 97 atoms (starting temperature 3000 to 3300 K) at 68 to 590 K/ps, with its pressure corrected to DFT's, to 45% of their starting temperature, and then to 300 K in a few ps. r²SCAN+rVV10 then relaxed each glass's atoms and volume at 0 K. Springs kept the hot anions from pairing. So fast a quench leaves more disorder than a real glass has, and the composition may really crystallise or unmix. VASP then calculated the cells in r²SCAN+rVV10 at one k-point, without spin. A cell counts as relaxed if no force is over 0.15 eV/Å. A learned potential proposes how the ions follow a strain or a field, and directions in which it slides are pinned. That can leave one cell's modulus a fifth too high. The moduli are Voigt's averages, an upper bound. Neighbours are counted within 1.32 times the cation's usual distance to its three nearest anions, and their means are over the cations. The mean bond length averages each kind of bond's median. The formation energy is from the elements' crystals and molecules, whose runs had their own cutoff and k-meshes, with no correction. The electrons' responses are plain r²SCAN's. ε∞ is from our DFT code, by perturbation theory on a 3×3×3 mesh, with the cells as VASP had relaxed them. The ions' part of κ is VASP's, with Born charges from a finite field at one k-point. The spectrum is VASP's, of independent electrons on a 3×3×3 mesh, with the empty bands raised by HSE06's shift. Tauc's line is fitted where α is 30,000 to 200,000 per cm, and no gap is given where it ends well below the cells' lowest transitions. The index is at 633 nm, from our DFT code's ε∞, with that spectrum's dispersion.", "check_against_measurements": {"summary": "Against measurements on dense films and bulk glasses of oxides and oxynitrides, this method's mean error, and its root-mean-square error in a change, were: density 1% low and 5% (45 cases); Young's modulus 18% low and 21% (29 cases); index 1% high and 3% (34 cases); dielectric constant κ 3% low and 37% (76 cases); Tauc gap 13% low and 23% (31 cases, and 1 with no value). Over amorphous materials of all sorts, they were 1% high and 2% for 50 bond lengths, and 1% high and 13% for 53 coordination numbers. No formation energy or thermal conductivity was compared. Those cases had ε∞ from VASP's finite field at one k-point, so the index and κ with our DFT code's ε∞ haven't been compared with measurements.", "properties": {"density": {"bar": "met", "least_change_taken_as_resolved": "12%"}, "Young's modulus": {"bar": "missed, with an error in a change of 21% (23% among films), against a bar of 11% and 64% for predicting no change", "least_change_taken_as_resolved": "26%"}, "refractive index": {"bar": "missed, with an error in a change of 4.1% among films, against a bar of 3.5% and 19% for predicting no change", "least_change_taken_as_resolved": "7%"}, "dielectric constant κ": {"bar": "missed, with an error in a change of 37% (45% among films), against a bar of 15% and 90% for predicting no change", "least_change_taken_as_resolved": "57%"}, "mean bond length": {"bar": "missed, with an error in a change of 2.7% among films, against a bar of 2% and 22% for predicting no change", "least_change_taken_as_resolved": "4%"}, "mean coordination number": {"bar": "missed, with an error in a change of 13% (15% among films), against a bar of 10% and 69% for predicting no change", "least_change_taken_as_resolved": "17%"}}}, "density_g_per_cm3": {"mean": 6.134, "standard_error": 0.044, "cells": 6}, "youngs_modulus_gpa": {"mean": 96.262, "standard_error": 3.415, "cells": 5}, "refractive_index": {"mean": 2.243, "standard_error": 0.014, "cells": 4}, "static_dielectric_constant": {"mean": 14.122, "standard_error": 0.38, "cells": 4}, "mean_coordination": {"mean": 4.619, "standard_error": 0.048, "cells": 6}, "mean_bond_length_angstrom": {"mean": 2.054, "standard_error": 0.004, "cells": 6}, "formation_energy_ev_per_atom": {"mean": -1.625, "standard_error": 0.002, "cells": 6}, "reuss_lower_bound_on_youngs_modulus_gpa": 90.722, "neighbours": {"In": {"O": {"number": 5.365, "median_distance_angstrom": 2.15}}, "O": {"In": {"number": 1.63, "median_distance_angstrom": 2.15}, "Zn": {"number": 2.288, "median_distance_angstrom": 1.985}}, "Zn": {"O": {"number": 4.203, "median_distance_angstrom": 1.985}}}, "notes_on_the_results": {"remarks": ["1 of the 6 melts showed Bragg peaks at first, and ended amorphous only when cooled again, faster.", "Cell 4 gave no elastic constants. They came out unstable, which this method's noise can cause.", "HSE06's highest filled and lowest empty levels at Γ, which may be a defect's, lie 1.83, 2.01, 2.19, 2.06 eV apart in the cells. It puts the six levels on each side of the gap 1.20 eV further apart, on average, than r²SCAN does.", "No Tauc gap is given, since the fitted line ends below the cells' lowest transitions.", "The cells' own indices are 2.261, 2.257, 2.201, 2.255, and those cells' mean density is 6.144 g/cm³.", "These cells' mean spectrum absorbs at the index's wavelength (α is about 1,000 cm⁻¹), so that figure is the real part."]}, "run_times": ["melt and quench on the learned potential PET-MAD-S 1.6, 6 runs (96 to 98 atoms): 2,405 to 6,053 s each on 16 vCPUs (AMD EPYC, Intel Xeon).", "r²SCAN response to a field in our DFT code, 4 runs (96 to 98 atoms): 27 to 34 s each on one H100."]}